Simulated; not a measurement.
{"formula": "Zr2PdPtCu2Al2", "space_group": "P-4m2", "property": "electric field gradients and quadrupole couplings", "method": {"name": "r²SCAN", "program": "dft", "known_error": "These runs use's own PAW data, which differ from the ground state's."}, "notes": ["The gradients are for atoms at rest. Vzz is the tensor's principal value of largest size. A coupling is the size of eQVzz/h, for the isotope's tabulated quadrupole moment Q (Stone, IAEA, INDC(NDS)-0833, 2021). A site's number counts its element's sites in the structure's order.", "Spin–orbit coupling is left out, which can move the gradients at and beside Pt. In our tests it moved some heavy elements' by next to nothing, and Bi's in Bi₂Se₃ by over half.", "We haven't compared a gradient at Pt with measurement, so the known error doesn't cover it."], "caution": "Some of these results are doubtful; see the notes after them.", "values": {"sites": {"Zr": {"Vzz_1e21_V_per_m2": -1.56, "asymmetry": 0.95, "isotope": "91Zr", "quadrupole_coupling_size_MHz": 6.64, "highest_NQR_line_MHz": 1.77}, "Pd": {"Vzz_1e21_V_per_m2": 0.0}, "Pt": {"Vzz_1e21_V_per_m2": -0.5, "asymmetry": 0.0, "Vzz_axis": "along c"}, "Cu1": {"Vzz_1e21_V_per_m2": 0.21, "asymmetry": 0.0, "isotope": "63Cu", "quadrupole_coupling_size_MHz": 1.1, "highest_NQR_line_MHz": 0.548}, "Cu2": {"Vzz_1e21_V_per_m2": -0.27, "asymmetry": 0.0, "isotope": "63Cu", "quadrupole_coupling_size_MHz": 1.45, "highest_NQR_line_MHz": 0.724}, "Al": {"Vzz_1e21_V_per_m2": -0.11, "asymmetry": 0.77, "isotope": "27Al", "quadrupole_coupling_size_MHz": 0.401, "highest_NQR_line_MHz": 0.11}}}, "structure": {"cell": {"a": 4.475, "c": 6.337}, "sites": [["Zr", "2g", 0, 0.5, 0.2497], ["Pd", "1a", 0, 0, 0], ["Pt", "1c", 0.5, 0.5, 0.5], ["Cu", "1b", 0.5, 0.5, 0], ["Cu", "1d", 0, 0, 0.5], ["Al", "2g", 0, 0.5, 0.7507]], "relaxed_in": "r²SCAN", "starting_structure": "a calculated one from the Open Quantum Materials Database"}, "ground_state": {"method": "r²SCAN", "program": "dft", "energy_above_hull_meV_per_atom": 51, "magnetic_order": "none"}, "notes_on_the_results": {"notes": ["At Pt, a coarser mesh of k-points changes the gradient by 11%.", "By Löwdin's projections in the DFT code, Pt's d orbitals hold 8.94 electrons, and dxy + dx²−y² − (dxz + dyz)/2 − dz² is 0.00, with z along the axis of Vzz. These counts move charge from anions to cations, so they compare only between sites with like neighbours, and to about 0.03 electron. A positive imbalance makes Vzz more positive, but uneven p orbitals, which aren't counted, often outweigh it.", "At Pd, Vzz is under 0.005 in size, and is counted as zero.", "The gradient at Pt is what is left of large parts that cancel.", "At Zr, Cu1, Cu2 and Al, a coarser mesh of k-points may change the gradient by up to a quarter, or by 0.04 × 10²¹ V/m² where it is small.", "Where the asymmetry is near 1, Vzz's sign and axis say little."]}, "run_times": {"this_property": ["r²SCAN single point with electric field gradients (8 atoms, 2,916 k-points): 64 s on 4 vCPUs (Intel Xeon).", "r²SCAN single point with electric field gradients on a coarser k-mesh as a check (8 atoms, 1,372 k-points): 59 s on 4 vCPUs (Intel Xeon).", "r²SCAN single point (8 atoms, 720 k-points): 35 s on 4 vCPUs (AMD EPYC).", "Together these used 11 vCPU-minutes."]}}